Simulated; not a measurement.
{"formula": "La4ZnGeO", "space_group": "Cmcm", "property": "Bader charges", "method": {"name": "r²SCAN, with Bader's analysis of the density", "program": "our DFT code", "known_error": "In our tests on over 100 crystals, our DFT code's and VASP's mean charges of an element differed by 0.01 e in the median, and by about 0.3 e at most, in perchlorates, where our DFT code's match a calculation with all the electrons."}, "notes": ["Sites are numbered by element in the order of the structure's list, and are given only where an element's atoms differ by 0.05 e or more.", "A Bader charge is not an oxidation state: in a salt it's usually smaller, and in an alloy it also counts how the atoms share the space.", "Our own script averages the atoms' charges, and gives any maximum of the density on a bond between two like atoms of a non-metal or metalloid to those atoms.", "Electrons between the atoms, as in an electride, count as an atom's unless the density has a maximum there."], "values": {"mean_charges_e": {"La": 1.28, "Zn": -1.69, "Ge": -2.0, "O": -1.45}, "charges_of_unlike_sites_e": {"La1": 1.33, "La2": 1.28, "La3": 1.27}, "mean_basin_volumes_Å3": {"La": 25.9, "Zn": 35.5, "Ge": 38.7, "O": 12.9}}, "structure": {"cell": {"a": 6.87, "b": 16.163, "c": 6.87}, "sites": [["La", "4c", 0, 0.0717, 0.25], ["La", "4c", 0, 0.4312, 0.25], ["La", "8d", 0.25, 0.25, 0], ["Zn", "4c", 0, 0.6192, 0.25], ["Ge", "4c", 0, 0.8856, 0.25], ["O", "4c", 0, 0.2529, 0.25]], "relaxed_in": "r²SCAN", "starting_structure": "a calculated one from the Alexandria database"}, "ground_state": {"method": "r²SCAN", "program": "our DFT code", "energy_above_hull_meV_per_atom": 85, "magnetic_order": "none"}, "run_times": {"this_property": ["Our DFT code, r²SCAN single point with Bader charges (14 atoms, 270 k-points): 14 s on 16 vCPUs (AMD EPYC)."]}}